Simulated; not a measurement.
{"formula": "Ag2WO4", "space_group": "Fd-3m", "property": "relaxed structure and ground state", "method": {"name": "r²SCAN0", "program": "dft", "in_general": "The crystal is relaxed with density functional theory in a plane-wave PAW code, using r²SCAN0, a hybrid of r²SCAN with a quarter of exact exchange, with spin. DFT starts from a learned potential's guess (PET-MAD or PET-OMat) where that lies near the starting structure, and from the starting structure too where the guess goes far. A few collinear magnetic orders are tried wherever a moment survives, and the relaxation keeps the starting symmetry unless such an order lowers it. All this is at 0 K, for perfectly ordered crystals, without zero-point energy, spin–orbit coupling, a Hubbard U or long-range dispersion forces. Here r²SCAN relaxes each crystal first and searches its magnetic orders. r²SCAN0 then relaxes it again on a coarser k-mesh, and its energy is corrected to the usual mesh by the change that r²SCAN shows between the two. In HSE06, where we tested it, that leaves an error of about 2 meV per atom in an insulator, and up to 20 in a metal. Where both functionals give a crystal no moments and a gap of over 0.15 eV, and r²SCAN shows that the coarser mesh displaces its structure, that is corrected in the same way.", "caveats": ["r²SCAN0 is meant for wide gaps. In our tests, those that it put under 5 eV were 0.8 eV too wide on average."]}, "values": {"volume_Å3_per_atom": 14.56, "density_g_per_cm3": 7.55, "formation_energy_eV_per_atom": -1.379, "band_gap_eV": 4.43, "least_direct_gap_eV": 4.43, "magnetic_order": "none"}, "structure": {"origin_choice": 2, "cell": {"a": 9.342}, "sites": [["Ag", "16c", 0, 0, 0], ["W", "8b", 0.375, 0.375, 0.375], ["O", "32e", 0.2656, 0.2656, 0.2656]], "relaxed_in": "r²SCAN0", "starting_structure": "a calculated one from the Open Quantum Materials Database", "before_relaxation": {"space_group": "Fd-3m", "origin_choice": 2, "cell": {"a": 9.34}, "sites": [["Ag", "16c", 0, 0, 0], ["W", "8b", 0.375, 0.375, 0.375], ["O", "32e", 0.2635, 0.2635, 0.2635]]}}, "notes_on_the_results": {"notes": ["Relaxed Ag₂WO₄: space group Fd-3m, 14 atoms in the primitive cell, 14.56 Å³ per atom, 7.55 g/cm³", "Neighbours: Ag has 6 O at 2.49 Å [AgO₆ octahedron, angles 83 to 97°]. W has 4 O at 1.77 Å [WO₄ tetrahedron]. O has 1 W at 1.77 Å and 3 Ag at 2.49 Å. The shortest Ag–Ag distance is 3.30 Å and Ag–W 3.87 Å.", "Formation energy: −1.379 eV per atom, from fcc Ag (space group Fm-3m), bcc W (space group Im-3m) and O₂ molecules.", "Magnetism: no moments.", "r²SCAN had relaxed the crystal to 14.57 Å³ per atom.", "Band gap (r²SCAN0): 4.43 eV, direct, at Γ. On this structure r²SCAN's gap is 2.16 eV, and direct. r²SCAN0 is meant for wide gaps. In our tests, those that it put under 5 eV were 0.8 eV too wide on average."]}, "run_times": {"this_calculation": ["The learned potential PET-MAD, first guess at the structure, which DFT may not use (14 atoms): 17 s on 4 vCPUs (AMD EPYC).", "r²SCAN single point, 4 runs (14 atoms): from 4 s (3×3×3 k-mesh) to 10 s (4×4×4 k-mesh, spin-polarised) on 4 vCPUs (AMD EPYC), summing to 27 s.", "r²SCAN relaxation (14 atoms, 4×4×4 k-mesh, 5 steps): 12 s on 4 vCPUs (AMD EPYC).", "r²SCAN0 relaxation (14 atoms, 3×3×3 k-mesh, 5 steps): 51 s on 16 vCPUs (Intel Xeon).", "r²SCAN single point with band energies, 2 runs (14 atoms, 4×4×4 k-mesh): 6 s (bands at 2 k-points) and 14 s (bands at 32 k-points) on 4 vCPUs (AMD EPYC).", "r²SCAN0 single point (14 atoms, 4×4×4 k-mesh): 24 s on 16 vCPUs (Intel Xeon).", "Together these used 25 vCPU-minutes."]}}